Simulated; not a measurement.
{"material": "AlN with Mg on 25% of the cation sites and Hf on 25% of the cation sites, with the dopants confined to every second basal plane, stress-free", "series": ["AlN with 12 Mg on cation sites and 12 Hf on cation sites, in a cell of 48 formula units, stress-free: the dopants' arrangement changes", "AlN with n Mg on cation sites and n Hf on cation sites, in a cell of 48 formula units, with the dopants confined to every second basal plane, stress-free: the number n changes"], "method": "Plane-wave PAW DFT in our DFT code, with static nuclei, in a neutral periodic cell of 48 formula units, Al24Mg12Hf12N48. Structures were searched with the learned potential PET-MAD, which also proposed the steps, and relaxed on r²SCAN+rVV10's forces at the k-point (¼, ¼, ¼). Values in r²SCAN, PBEsol and LDA are each relaxed again in that functional, on its own lattice, and HSE06's are single points on the r²SCAN+rVV10 structures. Energies, gaps and charges are taken on four k-points that include Γ, after a search for lower electronic states, which also tries spin in the main method, and in the others if the gap is narrow. A gap is between the last filled and the first empty level there, a defect's included. The smooth cutoff is centred at 570 eV, or 510 eV in HSE06. The cell's size and c/a are free, and it keeps its hexagonal or cubic shape. VASP 6.6.1 repeated the r²SCAN+rVV10 points at (¼, ¼, ¼) and 600 eV. Coordinations are Hoppe's effective ones, with their weighted bond lengths. The layered structure is the wurtzite's own cell, relaxed with each column's mean buckling held at zero, so it needn't be a minimum. Rock salt and zinc blende have a quasi-random arrangement of their own. Two cells' levels are lined up by the mean electrostatic potential at their N atoms. There is no vibrational, surface or interface energy.", "known_errors": ["The checks against measurements give mean differences, for r²SCAN+rVV10 unless another method is named. Our marks were set beforehand. A value's is in brackets, and changes between compositions or stresses have to be within 50% of their size, with 80% going the right way.", "The lattice constant a, against AlScN and GaScN films: 0.8% off on 13 values (mark 1%); the changes are 31% off; 9 of 9 go the right way. This met our marks.", "The ratio c/a, against AlScN, AlBN, GaScN and ZnMgO films: 0.9% off on 20 values (mark 1.5%); the changes are 33% off; 12 of 12 go the right way. This met our marks.", "The HSE06 gap, against AlScN, AlBN, AlYN and ZnMgO films: 12% off on 13 values (mark 10%); the changes are 39% off; 7 of 8 go the right way. This missed our marks.", "The dopant's share past which rock salt is lower than wurtzite, against where it first appears in films: 33% off on 4 values (mark 25%). This missed our marks. It's 49% against 35 to 40% in AlScN, 37% against 58% in ZnMgO, and 19% against 30% in AlCrN.", "Other dopants weren't checked, nor the effects of vacancies or strain.", "VASP's r²SCAN+rVV10 differs by 1% on 7 energies (of 339 meV per formula unit on average).", "In undoped crystals, on 33 energies (of 350 meV per formula unit on average), the differences from the RPA are 3% for r²SCAN+rVV10, 5% for r²SCAN, 9% for PBEsol, 6% for LDA and 4% for HSE06.", "A doped cell's stress-free phases are searched twice, the second time harder. So a lower form may remain.", "Another quasi-random arrangement of the dopants changed 36 energies between phases by 5% on average, and 27 meV per formula unit at most."], "energy_over_the_wurtzite_phase_meV_per_formula_unit": {"layered hexagonal (held flat)": {"r²SCAN+rVV10": 48.4, "r²SCAN": 58.8, "PBEsol": 28.4, "LDA": 21.5, "HSE06": 44.2, "r²SCAN+rVV10 in VASP": 41.0, "methods_agree_on_the_sign": "yes"}, "rock salt": {"r²SCAN+rVV10": -106.2, "r²SCAN": -59.3, "PBEsol": -152.6, "LDA": -174.6, "HSE06": -97.7, "r²SCAN+rVV10 in VASP": -124.7, "methods_agree_on_the_sign": "yes"}, "zinc blende": {"r²SCAN+rVV10": -24.8, "r²SCAN": -25.8, "PBEsol": -21.6, "LDA": -20.1, "HSE06": -23.8, "r²SCAN+rVV10 in VASP": -27.2, "methods_agree_on_the_sign": "yes"}}, "lowest_of_these": {"r²SCAN+rVV10": "rock salt", "r²SCAN": "rock salt", "PBEsol": "rock salt", "LDA": "rock salt", "HSE06": "rock salt", "r²SCAN+rVV10 in VASP": "rock salt"}, "changes": {"from": "AlN with Mg on 25% of the cation sites and Hf on 25% of the cation sites, stress-free", "the wurtzite phase's own energy, in meV per formula unit": {"r²SCAN+rVV10": 118.4, "r²SCAN": 117.3, "PBEsol": 109.2, "LDA": 111.8, "HSE06": 123.4, "methods_agree_on_the_sign": "yes"}, "the layered hexagonal (held flat) phase's energy over the wurtzite phase's, in meV per formula unit": {"r²SCAN+rVV10": 19.2, "r²SCAN": 19.7, "PBEsol": 23.0, "LDA": 24.0, "HSE06": 13.3, "methods_agree_on_the_sign": "yes"}, "the rock salt phase's energy over the wurtzite phase's, in meV per formula unit": {"r²SCAN+rVV10": -118.3, "r²SCAN": -117.3, "PBEsol": -109.3, "LDA": -111.8, "HSE06": -123.4, "methods_agree_on_the_sign": "yes"}, "the zinc blende phase's energy over the wurtzite phase's, in meV per formula unit": {"r²SCAN+rVV10": -118.3, "r²SCAN": -117.3, "PBEsol": -109.2, "LDA": -111.8, "HSE06": -123.4, "methods_agree_on_the_sign": "yes"}, "the wurtzite phase's gap, in eV": {"r²SCAN+rVV10": -0.72, "r²SCAN": -0.72, "PBEsol": -0.61, "LDA": -0.57, "HSE06": -0.72, "methods_agree_on_the_sign": "yes"}, "the wurtzite phase's last filled and first empty levels, in eV": {"HSE06": [0.33, -0.39]}}, "phases": {"wurtzite": {"search": "PET-MAD relaxed 51 starts, of which 51 kept this phase, and r²SCAN+rVV10 refined 2.", "r²SCAN+rVV10": {"a_A": 3.293, "c_A": 5.139, "c_over_a": 1.56, "mean_u": 0.3884, "least_and_most_buckling_of_a_column_A": [0.43, 0.72], "volume_per_cation_site_A3": 24.13, "by_element": {"Mg": {"coordination": 3.8, "bond_A": 2.027, "bader_charge_e": 1.69}, "Al": {"coordination": 3.8, "bond_A": 1.933, "bader_charge_e": 2.48}, "Hf": {"coordination": 3.9, "bond_A": 2.022, "bader_charge_e": 2.3}, "N": {"coordination": 3.8, "bond_A": 1.976, "bader_charge_e": -2.24}}}, "r²SCAN": {"a_A": 3.297, "c_A": 5.157}, "PBEsol": {"a_A": 3.3, "c_A": 5.134}, "LDA": {"a_A": 3.274, "c_A": 5.082}, "gap_eV": {"r²SCAN+rVV10": 1.62, "r²SCAN": 1.64, "PBEsol": 1.33, "LDA": 1.31, "HSE06": 2.36}}, "layered hexagonal (held flat)": {"r²SCAN+rVV10": {"a_A": 3.489, "c_A": 4.352, "c_over_a": 1.247, "mean_u": 0.5, "least_and_most_buckling_of_a_column_A": [0.0, 0.0], "volume_per_cation_site_A3": 22.94, "by_element": {"Mg": {"coordination": 4.7, "bond_A": 2.057, "bader_charge_e": 1.71}, "Al": {"coordination": 4.3, "bond_A": 2.023, "bader_charge_e": 2.49}, "Hf": {"coordination": 4.7, "bond_A": 2.061, "bader_charge_e": 2.37}, "N": {"coordination": 4.6, "bond_A": 2.047, "bader_charge_e": -2.26}}}, "r²SCAN": {"a_A": 3.494, "c_A": 4.359}, "PBEsol": {"a_A": 3.496, "c_A": 4.347}, "LDA": {"a_A": 3.467, "c_A": 4.308}, "gap_eV": {"r²SCAN+rVV10": 2.21, "r²SCAN": 2.24, "PBEsol": 1.74, "LDA": 1.67, "HSE06": 2.97}, "last_filled_and_first_empty_levels'_shifts_from_the_wurtzite_phase_eV": {"HSE06": [-0.19, 0.42]}}, "rock salt": {"search": "PET-MAD relaxed 51 starts, of which 51 kept this phase, and r²SCAN+rVV10 refined 2.", "r²SCAN+rVV10": {"a_A": 4.272, "volume_per_cation_site_A3": 19.49, "by_element": {"Al": {"coordination": 5.7, "bond_A": 2.075, "bader_charge_e": 2.52}, "Hf": {"coordination": 5.8, "bond_A": 2.155, "bader_charge_e": 2.39}, "Mg": {"coordination": 5.8, "bond_A": 2.182, "bader_charge_e": 1.71}, "N": {"coordination": 5.7, "bond_A": 2.119, "bader_charge_e": -2.29}}}, "r²SCAN": {"a_A": 4.279}, "PBEsol": {"a_A": 4.274}, "LDA": {"a_A": 4.238}, "gap_eV": {"r²SCAN+rVV10": 1.92, "r²SCAN": 1.96, "PBEsol": 1.45, "LDA": 1.39, "HSE06": 2.6}, "last_filled_and_first_empty_levels'_shifts_from_the_wurtzite_phase_eV": {"HSE06": [-0.4, -0.16]}}, "zinc blende": {"search": "PET-MAD relaxed 51 starts, of which 51 kept this phase, and r²SCAN+rVV10 refined 2.", "r²SCAN+rVV10": {"a_A": 4.588, "volume_per_cation_site_A3": 24.14, "by_element": {"Al": {"coordination": 3.9, "bond_A": 1.91, "bader_charge_e": 2.48}, "Hf": {"coordination": 4.0, "bond_A": 2.041, "bader_charge_e": 2.28}, "Mg": {"coordination": 3.9, "bond_A": 2.077, "bader_charge_e": 1.69}, "N": {"coordination": 3.8, "bond_A": 1.972, "bader_charge_e": -2.23}}}, "r²SCAN": {"a_A": 4.596}, "PBEsol": {"a_A": 4.594}, "LDA": {"a_A": 4.555}, "gap_eV": {"r²SCAN+rVV10": 1.83, "r²SCAN": 1.87, "PBEsol": 1.48, "LDA": 1.46, "HSE06": 2.49}, "last_filled_and_first_empty_levels'_shifts_from_the_wurtzite_phase_eV": {"HSE06": [-0.56, -0.43]}}}, "r²SCAN+rVV10_structure_of_the_wurtzite_phase": {"cell_A": [[9.879, 0.0, 0.0], [0.0, 11.407, 0.0], [0.0, 0.0, 10.277]], "fractional_positions": {"Mg": "0.9894 0.0026 0.0000; 0.1632 0.2551 0.9977; 0.0021 0.4954 0.0008; 0.5021 0.2509 0.0006; 0.3377 0.9975 0.5087; 0.3325 0.4937 0.0023; 0.6764 0.0055 0.9973; 0.8351 0.2454 0.9967; 0.6671 0.9953 0.5001; 0.8364 0.7536 0.9994; 0.6666 0.5036 0.5076; 0.8278 0.7522 0.4992", "Al": "0.9989 0.1665 0.2364; 0.1657 0.4167 0.2409; 0.9989 0.1650 0.7645; 0.1651 0.4173 0.7635; 0.9924 0.6667 0.2480; 0.1655 0.9210 0.2488; 0.9901 0.6658 0.7571; 0.1648 0.9233 0.7544; 0.3325 0.1687 0.2466; 0.5015 0.4144 0.2485; 0.3336 0.1698 0.7570; 0.5040 0.4152 0.7569; 0.3346 0.6658 0.2458; 0.5046 0.9230 0.2538; 0.3365 0.6651 0.7559; 0.5044 0.9250 0.7533; 0.6669 0.1628 0.2409; 0.8330 0.4138 0.2471; 0.6675 0.1609 0.7643; 0.8325 0.4136 0.7566; 0.6732 0.6656 0.2546; 0.8294 0.9150 0.2483; 0.6756 0.6644 0.7515; 0.8274 0.9133 0.7616", "Hf": "0.9953 0.9963 0.4905; 0.1669 0.2469 0.4932; 0.1616 0.7476 0.9962; 0.9938 0.5031 0.4922; 0.1653 0.7531 0.5018; 0.3317 0.0070 0.9915; 0.5011 0.2444 0.4920; 0.5062 0.7527 0.9970; 0.3387 0.5003 0.4920; 0.5067 0.7546 0.5010; 0.8279 0.2490 0.4925; 0.6697 0.4956 0.9933", "N": "0.0011 0.9996 0.2119; 0.1667 0.2514 0.2138; 0.9978 0.1672 0.4308; 0.1666 0.4180 0.4364; 0.0013 0.9993 0.6931; 0.1679 0.2520 0.6933; 0.0038 0.1658 0.9384; 0.1683 0.4203 0.9372; 0.9989 0.5003 0.2152; 0.1666 0.7496 0.2030; 0.0013 0.6708 0.4346; 0.1704 0.9157 0.4342; 0.9993 0.5003 0.6931; 0.1686 0.7505 0.7036; 0.0011 0.6637 0.9353; 0.1638 0.9156 0.9357; 0.3326 0.0015 0.1978; 0.4985 0.2499 0.2131; 0.3312 0.1613 0.4342; 0.5037 0.4147 0.4360; 0.3325 0.0021 0.7118; 0.4979 0.2514 0.6933; 0.3328 0.1710 0.9354; 0.5003 0.4185 0.9353; 0.3344 0.5010 0.2156; 0.4996 0.7497 0.2014; 0.3341 0.6708 0.4337; 0.4981 0.9157 0.4343; 0.3358 0.5032 0.6931; 0.5014 0.7510 0.7055; 0.3365 0.6675 0.9375; 0.5000 0.9184 0.9357; 0.6657 0.9990 0.2034; 0.8329 0.2499 0.2113; 0.6663 0.1620 0.4308; 0.8279 0.4175 0.4343; 0.6660 0.0001 0.7012; 0.8345 0.2493 0.6934; 0.6645 0.1703 0.9383; 0.8356 0.4156 0.9344; 0.6667 0.4984 0.2004; 0.8323 0.7477 0.2046; 0.6632 0.6655 0.4349; 0.8332 0.9157 0.4326; 0.6680 0.4987 0.7084; 0.8334 0.7475 0.7002; 0.6683 0.6660 0.9336; 0.8330 0.9138 0.9364"}}, "run_times": ["one phase's search with PET-MAD, and its r²SCAN+rVV10 relaxations in our DFT code, 6 runs (96 atoms): 170 to 270 s each on 8 vCPUs (AMD EPYC, Intel Xeon).", "one route's r²SCAN+rVV10 relaxations and elastic bands in our DFT code, with starts and steps from PET-MAD (96 atoms): 843 s on 8 vCPUs (AMD EPYC 9755).", "r²SCAN+rVV10 single points in our DFT code, with a search for lower electronic states and Bader charges (96 atoms): 1,205 s on 8 vCPUs (AMD EPYC 9755).", "the phases, bands and saddle relaxed again in r²SCAN, in our DFT code, with steps from PET-MAD (96 atoms): 641 s on 8 vCPUs (AMD EPYC 9755).", "r²SCAN single points in our DFT code, with a search for lower electronic states (96 atoms): 370 s on 8 vCPUs (AMD EPYC 9755).", "the phases, bands and saddle relaxed again in PBEsol, in our DFT code, with steps from PET-MAD (96 atoms): 411 s on 8 vCPUs (AMD EPYC 9755).", "PBEsol single points in our DFT code, with a search for lower electronic states (96 atoms): 99 s on 8 vCPUs (AMD EPYC 9755).", "the phases, bands and saddle relaxed again in LDA, in our DFT code, with steps from PET-MAD (96 atoms): 621 s on 8 vCPUs (AMD EPYC 9755).", "LDA single points in our DFT code, with a search for lower electronic states (96 atoms): 117 s on 8 vCPUs (AMD EPYC 9755).", "HSE06 single points in our DFT code, with a search for lower electronic states (96 atoms): 47 s on one H100."]}